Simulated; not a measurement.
{"formula": "Ba2SiS4", "space_group": "Ama2", "property": "band gap", "method": {"name": "HSE06, without phonons or spin–orbit coupling, but for the values that name the coupling", "program": "dft", "known_error": "In our tests on crystals other than halides to which it gave 4 to 6 eV, HSE06 missed 14 measured band gaps by 0.4 eV on average, nearly always too narrow, and 28 edges of absorption by as much, either way."}, "notes": ["HSE06's band edges were sought on its k-mesh, at points where the ground state's bands lie at or near their edges, and where its own levels pointed to a narrower gap. So a place that symmetry doesn't fix is usually taken from those bands, and is only rough.", "Coordinates of k are in the reciprocal axes of the conventional cell."], "caution": "The crystal's structure or ground state is in some doubt; see the notes after the results.", "values": {"band_gap_eV": 4.09, "gap_type": "indirect", "valence_top_at": "zone-boundary point k = (0.5, 0.5, 0.5)", "conduction_bottom_at": "near k = (0.33, 0, 0)", "least_direct_gap_eV": 4.3, "least_direct_gap_at": "near k = (0.33, 0, 0)", "band_gap_with_spin_orbit_eV": 4.09}, "structure": {"cell": {"a": 10.071, "b": 10.545, "c": 7.379}, "sites": [["Ba", "4a", 0, 0, 0], ["Ba", "4b", 0.25, 0.1798, 0.4483], ["Si", "4b", 0.25, 0.2804, 0.9633], ["S", "4b", 0.25, 0.0994, 0.8344], ["S", "4b", 0.25, 0.4167, 0.7469], ["S", "8c", 0.0751, 0.2939, 0.1256]], "relaxed_in": "r²SCAN+rVV10", "starting_structure": "a calculated one from the Open Quantum Materials Database"}, "ground_state": {"method": "r²SCAN+rVV10", "program": "dft", "energy_above_hull_meV_per_atom": 71, "band_gap_eV": 3.4, "magnetic_order": "none"}, "notes_on_the_results": {"notes": ["Spin–orbit coupling doesn't change the gap in r²SCAN on this structure, and so is taken not to change HSE06's.", "The remaining notes are on the crystal's structure and ground state.", "The crystal lies 71 meV per atom above another structure of this formula, one built by analogy with a form of Sr₂SiS₄, in space group P2_1/m.", "Another structure of this formula, one from the Materials Project in space group Pnma, lies 67 meV per atom below the crystal."]}, "run_times": {"this_property": ["HSE06 single point with band energies (14 atoms, 18 k-points, bands at 6 k-points): 20 s on 16 vCPUs (Intel Xeon).", "r²SCAN single point, 2 runs (14 atoms): 13 s (32 k-points) and 24 s (96 k-points) on 4 vCPUs (Intel Xeon).", "r²SCAN single point with band energies (14 atoms, 32 k-points, bands at 56 k-points): 14 s on 16 vCPUs (Intel Xeon).", "r²SCAN single point with band energies (14 atoms, 32 k-points, bands at 23 k-points): 25 s on 4 vCPUs (Intel Xeon).", "r²SCAN+SOC single point with band energies (14 atoms, 32 k-points, with a search for the band edges over many further k-points): 35 s on 16 vCPUs (AMD EPYC).", "Together these used 23 vCPU-minutes.", "Of these, the runs added for a study of the band edges with spin–orbit coupling (methods run: r²SCAN, r²SCAN+SOC) used 17 vCPU-minutes.", "A calculation may also rest on runs that weren't added for it."]}}